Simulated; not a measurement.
{"formula": "MgAg2Ga4", "space_group": "Imm2", "property": "electric field gradients and quadrupole couplings", "method": {"name": "r²SCAN", "program": "dft", "known_error": "In our tests on 74 crystals, 83 quadrupole couplings of various elements lay typically 10% from the measured ones, and within 25% four times in five, though small ones can be far off."}, "notes": ["The gradients are for atoms at rest. Vzz is the tensor's principal value of largest size. A coupling is the size of eQVzz/h, for the isotope's tabulated quadrupole moment Q (Stone, IAEA, INDC(NDS)-0833, 2021). A site's number counts its element's sites in the structure's order."], "caution": "Some of these results are doubtful; see the notes after them.", "values": {"sites": {"Mg": {"Vzz_1e21_V_per_m2": 1.76, "asymmetry": 0.01, "isotope": "25Mg", "quadrupole_coupling_size_MHz": 8.47, "highest_NQR_line_MHz": 2.54}, "Ag1": {"Vzz_1e21_V_per_m2": -3.81, "asymmetry": 0.58}, "Ag2": {"Vzz_1e21_V_per_m2": -3.47, "asymmetry": 0.32}, "Ga": {"Vzz_1e21_V_per_m2": -3.26, "asymmetry": 0.41, "Vzz_axis": "at 28° to its shortest bond (to Ga)", "isotope": "69Ga", "quadrupole_coupling_size_MHz": 13.5, "highest_NQR_line_MHz": 6.92}}}, "structure": {"cell": {"a": 5.434, "b": 8.695, "c": 5.527}, "sites": [["Mg", "2a", 0, 0, 0], ["Ag", "2b", 0, 0.5, 0.149], ["Ag", "2b", 0, 0.5, 0.6438], ["Ga", "8e", 0.2356, 0.2243, 0.3834]], "relaxed_in": "r²SCAN", "starting_structure": "a calculated one from the Alexandria database"}, "ground_state": {"method": "r²SCAN", "program": "dft", "energy_above_hull_meV_per_atom": 133, "magnetic_order": "none"}, "notes_on_the_results": {"notes": ["By Löwdin's projections, Ga's p orbital along the axis of Vzz holds 0.80 electrons, and the two across it 0.77 each on average. These counts move charge from anions to cations, so they compare only between sites with like neighbours, and to about 0.03 electron. In our tests an imbalance of under 0.2 electron followed the gradient poorly.", "At Mg, Ag1 and Ag2, a coarser mesh of k-points may change the gradient by up to a quarter, or by 0.04 × 10²¹ V/m² where it is small.", "The remaining notes are on the crystal's structure and ground state.", "The crystal's relaxation moved far from the starting structure."]}, "run_times": {"this_property": ["r²SCAN single point with electric field gradients, 2 runs (7 atoms): 24 s (1,536 k-points) and 48 s (15×15×15 k-mesh) on 16 vCPUs (Intel Xeon).", "r²SCAN single point (7 atoms, 9×9×9 k-mesh): 63 s on 4 vCPUs (Intel Xeon).", "Together these used 23 vCPU-minutes."]}}